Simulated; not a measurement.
{"formula": "Eu2W3O12", "space_group": "C2/c", "property": "refractive index and optical absorption", "method": {"name": "r²SCAN by independent particles, moved to HSE06's gap, without excitons, local fields, phonons or spin–orbit coupling", "program": "dft", "known_error": "We have no test on magnets, and in our tests on 54 other crystals with direct gaps over 1.2 eV, it missed the refractive index measured below the gap by 3% on average."}, "notes": ["Spin–orbit coupling, which is left out, splits a partly filled f shell, and may change the gap and this spectrum markedly.", "The onsets share the error of HSE06's gap. We have no test on trivalent europium, whose empty 4f level may set the gap, and in our tests on three chalcogenides of divalent europium, whose gaps start from 4f levels, HSE06 was 1 to 1.5 eV narrower than the measured gap.", "Coordinates of k are in the reciprocal axes of the conventional cell.", "The remaining notes are on the crystal's structure and ground state.", "r²SCAN puts Eu's filled 4f levels too high, which narrows the gap of a compound of divalent Eu or closes it, and its volume can be 5% too small. It also binds trivalent Eu too weakly, by about 0.6 eV for each Eu atom beyond its usual error, in our test against measurement.", "Beside the open 4f shell of trivalent Ce, Eu or Yb, the gap in r²SCAN usually opens at the 4f levels, and was 4 to 8 times too narrow in our tests on five oxides.", "r²SCAN can choose the wrong magnetic order, or give one to a crystal that really has none."], "caution": "Some of these results are doubtful; see the notes after them.", "structure": {"cell": {"a": 7.68, "b": 11.411, "c": 11.499, "beta": 109.36}, "sites": [["Eu", "8f", 0.1642, 0.1234, 0.0926], ["W", "4e", 0, 0.8679, 0.25], ["W", "8f", 0.1458, 0.3926, 0.5542], ["O", "8f", 0.0552, 0.2833, 0.444], ["O", "8f", 0.0568, 0.4642, 0.9204], ["O", "8f", 0.1256, 0.2106, 0.8896], ["O", "8f", 0.1375, 0.0453, 0.456], ["O", "8f", 0.1675, 0.0424, 0.7209], ["O", "8f", 0.2262, 0.3183, 0.6986]], "relaxed_in": "r²SCAN", "starting_structure": "a measured one from the Crystallography Open Database"}, "values": {"refractive_index_at_long_wavelengths": 1.98, "electronic_permittivity": 3.9, "refractive_index_at_589_nm": 2.03, "refractive_index_at_589_nm_by_polarisation": {"along b": 1.99, "along c": 2.03, "perpendicular to the bc plane": 2.06}, "birefringence_at_long_wavelengths": 0.063, "birefringence_at_589_nm": 0.077, "abbe_number": 22, "onset_of_direct_absorption_at_1_per_μm_eV": 3.31, "onset_above_band_gap_eV": 0.02, "onset_of_direct_absorption_at_10_per_μm_eV": 3.36, "direct_absorption_at_589_nm_per_μm": 0, "efficiency_of_an_ideal_solar_cell_0.5_μm_thick_by_direct_absorption_percent": 2.2}, "ground_state": {"method": "r²SCAN", "program": "dft", "energy_above_hull_meV_per_atom": 0, "magnetic_order": "ferromagnetic", "kind_of_order_is_decided_in_this_method": false}, "notes_on_the_results": {"notes": ["Every transition is moved up by 2.66 eV, which makes the least direct gap 3.31 eV, as in HSE06. That is also its band gap, to within 0.02 eV.", "The transition across r²SCAN's least direct gap, at a point near k = (0.5, 0, −0.31), is weak: its Kane energy 2|p|²/m is 0.01 eV, as a mean over polarisations. That is summed over the 2 transitions within about 0.03 eV of the lowest. No transition at that point up to 3.0 eV higher has a mean Kane energy of 1 eV. But absorption is strong just above that gap, so the transition across the least direct gap doesn't describe the edge.", "The polarisations' onsets lie close together: their spread, from where one reaches 1 per μm to where all do, is 0.02 eV.", "Up to 10 eV, the mean ε₂, smoothed by 0.1 eV, has peaks of 1.5 at 3.5 eV and 5.3 at 8.2 eV.", "The shift exceeds the gap that it corrects, so the strength of the absorption near the edge is uncertain. Where that absorption is strong, the index is uncertain too, even at long wavelengths. In a magnet one shift for all transitions is crude, and those within an ion's own shell, which colour many such crystals, are missing. If p, d or f levels of W form a band edge, spin–orbit coupling mixes them, which can brighten a weak or forbidden transition, though not one that parity forbids. r²SCAN misplaces the f levels of Eu, so the transitions from or to them are unreliable.", "The remaining notes are on the crystal's structure and ground state.", "Its Eu has a moment of about 6 μB, which marks it as trivalent, or nearly so. The real trivalent ion has no moment in its ground state, since its orbital moment, which is left out here, cancels its spin. r²SCAN also puts its one empty majority-spin 4f level at or just above the Fermi level, which closes any real gap or makes it far too narrow.", "The magnetic order is undecided, since the lowest states are too close to rank with confidence."]}, "run_times": {"this_property": ["HSE06 single point with band energies (34 atoms, 18 k-points, bands at 7 k-points, spin-polarised): 2.1 min on 16 vCPUs (AMD EPYC).", "r²SCAN single point with independent-particle optics (34 atoms, 96 k-points, 48-point k-mesh for the optics, 340 bands, k·p interpolation between the k-points, spin-polarised): 2.3 min on 16 vCPUs (AMD EPYC).", "r²SCAN single point with independent-particle optics (34 atoms, 96 k-points, 1 k-point for the optics, 122 empty bands, spin-polarised): 4.5 min on 16 vCPUs (AMD EPYC).", "Together these used 2.3 vCPU-hours."]}}